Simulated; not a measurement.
{"film": "amorphous In–Zn oxide (In:Zn = 5:1)", "defect": "an added water molecule", "series": "Water molecules in amorphous In–Zn oxide (In:Zn = 5:1), from site to site", "method": "Plane-wave PAW DFT in our DFT code, at the one k-point (¼, ¼, ¼) and at the film's own fixed lattice. r²SCAN found the structures, with the middle of a smooth cutoff at 330 eV in the searches and then at 540 eV. HSE06, DD-PBE0 and HISS are single points at those structures, at 510 eV. DD-PBE0 has 1/ε∞ = 0.244 of exact exchange, by the film's calculated ε∞, and HISS is a double range-separated hybrid. An even number of electrons was relaxed without spin, and then tested for a lower magnetic state in r²SCAN, but not in the hybrids. \"HSE06, relaxed\" is no single point, but has each structure converged again in HSE06. At each charge DFT relaxed starting structures about the site. Where a first round of those gave a form of the wanted sort, with an even number of electrons, a learned potential proposed more. The lowest form of that sort was taken, which needn't be the lowest in the cell. Where hops were searched, it then settled, step by step, into any lower minimum that it reaches with its charge kept, either over less than 0.2 eV or, if that minimum is no hop away, by a way no higher than its lowest hop. The film wasn't annealed about it. Only the neutral molecule was searched, whole or split into two hydroxyls. For those, each H in turn was also tried on every O within 6 Å of the chosen one, so they needn't be neighbours. The first starts lay within about 3.5 Å of the chosen O, and were followed wherever they relaxed to. No dispersion correction was added, which would lower a molecule's energy in the film. Its turning and rattling are treated as harmonic vibrations, which is crude in a wide void. A formation energy counts from the free molecule at rest. The edges are from a 2×2×2 mesh through Γ. Electrons that spread over more than a quarter of the atoms are the band's, and give no value. Atoms' charges and spins, lengths and harmonic wavenumbers are r²SCAN's, the last with all but the defect's own atoms held. A free energy adds the ideal gases, those atoms' modes and an O₂'s spin states, less the chosen O's three modes for each O of the film that those atoms include or replace, and no other change in the film's vibrations or edges. To see whether the glass itself had relaxed, each of r²SCAN's forms was undone and relaxed, which can miss a gain. A form one hop away wasn't, and may include one. It's the end of a hop that was recorded, and others may end lower. In, Ga and Zn count as bonded to O, F or N within 2.65, 2.35 and 2.5 Å, and to Cl within 0.35 more. Two anions are bonded within 2.1 Å, or 2.3 with Cl. A metal's count of O leaves out an added O₂. Its bond to O is broken or made if it passes that length by 0.15 Å on both sides. Coordinates are in Å from the middle of the defect's anions, or from the O that has most of a lone hole, as are a form's distances to the chosen site and to other forms. The film's change leaves out any atom that is added or taken out, with its bonds.", "film's_making": "The film is modelled by 7 cubic, periodic and stoichiometric cells of 174 atoms, with no surface and no hydrogen of their own. A learned potential cooled each from a melt, at 30 K/ps from 1,900 to 700 K, at no pressure. Most compositions were cooled more slowly, but those like this one then tend to crystallise. 1 more of this film's cells was dropped for beginning to crystallise. r²SCAN relaxed the cells to zero pressure, though a cube keeps a shear stress of about 1 GPa, and aged them: it put a vacancy (neutral, and +2) or a proton at each O, or a hydride beside each metal atom, relaxed, undid that and relaxed again, and kept any form that was over 0.04 eV lower with no O–O or metal–metal bond. A wider search can still find lower ones. A sputtered or ALD film isn't made so, and its structure may differ.", "known_errors": "At 30 sites of ten such defects in three compositions, r²SCAN's search was repeated with up to twice the starts and other random shakes. Of their 55 forms, 51 kept their energy within 0.05 eV. The other four differed by 0.3 to 0.5 eV (20 to 35% of r²SCAN's mean gap), two each way, so a search can miss a lower form. In cells four times as large, relaxed again in r²SCAN at the lower cutoff and with no new search, 55 formation energies moved by 0.13 eV, and 39 levels by 0.12 (root mean squares; both about 9% of that gap). Those of charged added O, of two holes and of two trapped electrons moved by up to 0.5. At the same structures, 16 r²SCAN levels differed in VASP by 0.04 eV, and 47 formation energies by 0.08 (root mean squares; 3 and 6% of that gap).", "lab_check": "No energy or level of this defect in an amorphous film was compared with a measurement, so those and their trends with composition are unchecked. In crystals, the enthalpies of making Zn(OH)₂, GaOOH and In(OH)₃ from their metals' oxides and water vapour were compared with measured ones, at 298 K and with r²SCAN's harmonic modes. HSE06's were 20% off (0.14 eV for each H₂O; a root mean square), within our bar of 0.2 eV, DD-PBE0's 19%, HISS's 18% and r²SCAN's 6%. HSE06's changes between metals were off by 97% of the measured changes (0.2 eV), which misses our bar of 50%, mostly as it binds GaOOH's water too weakly. The other hybrids' were about as far off, and r²SCAN's by 25%.", "cell": {"atoms": "In60 Zn12 O102", "side_Å": 13.25, "film's_density_g/cm³": 6.63}, "site": "cell 4, site 98, an O that was chosen beside its cell's widest void", "cell's_gap_eV": {"r²SCAN": 0.75, "HSE06": 1.75, "DD-PBE0": 2.38, "HISS": 2.64, "HSE06, relaxed": 1.83}, "charges": [{"charge": "0", "starting_structures": "168", "it_is": "two hydroxyls", "its_anions": [{"atom": "O", "its_metals_(and_how_many_O_each_has)": "Zn at 2.01 Å (4 O), Zn at 2.06 Å (5 O), In at 2.16 Å (6 O)", "Bader_charge_e": -1.32}, {"atom": "O", "its_metals_(and_how_many_O_each_has)": "In at 2.25 Å (6 O), In at 2.27 Å (5 O), In at 2.28 Å (6 O)", "Bader_charge_e": -1.29}], "hydrogen": [{"nearest_O_Å": 0.978, "next_O_Å": 1.88, "between_those_O_Å": 2.82, "nearest_O's_metals": "In at 2.25 Å (6 O), In at 2.27 Å (5 O), In at 2.28 Å (6 O)", "other_H_Å": 6.934, "Bader_charge_e": 0.6}, {"nearest_O_Å": 1.003, "next_O_Å": 1.57, "between_those_O_Å": 2.54, "nearest_O's_metals": "Zn at 2.01 Å (4 O), Zn at 2.06 Å (5 O), In at 2.16 Å (6 O)", "other_H_Å": 6.934, "Bader_charge_e": 0.63}], "from_the_chosen_site_Å": 2.7, "film's_change": {"furthest_move": "O by 0.70 Å", "move_over_0.5_Å": "1 O and 1 In", "bonds_broken": "3 In–O", "bonds_made": "2 In–O"}, "its_own_atoms'_wavenumbers_cm⁻¹": [3461, 2896, 1137, 1036, 973, 859, 452, 424, 394, 386, 333, 287], "formation_energy_eV": {"r²SCAN": -1.52, "HSE06": -1.29, "DD-PBE0": -1.3, "HISS": -1.57, "HSE06, relaxed": -1.3}, "to_add_for_a_free_energy_eV": {"against": "0.01 bar of H₂O", "100 °C": 0.88}, "lowest_form_of_the_other_sort": {"it_is": "a whole molecule", "its_anions": [{"atom": "O", "its_metals_(and_how_many_O_each_has)": "In at 2.21 Å (6 O)", "Bader_charge_e": -1.29}], "hydrogen": [{"nearest_O_Å": 1.021, "next_O_Å": 1.57, "between_those_O_Å": 2.56, "nearest_O's_metals": "In at 2.21 Å (6 O)", "other_H_Å": 1.543, "Bader_charge_e": 0.64}, {"nearest_O_Å": 1.001, "next_O_Å": 1.61, "between_those_O_Å": 2.57, "nearest_O's_metals": "In at 2.21 Å (6 O)", "other_H_Å": 1.543, "Bader_charge_e": 0.62}], "from_the_chosen_site_Å": 4.71, "film's_change": {"furthest_move": "O by 0.52 Å", "move_over_0.5_Å": "1 O", "bonds_broken": "1 In–O and 1 Zn–O", "bonds_made": "1 In–O and 1 Zn–O"}, "its_own_atoms'_wavenumbers_cm⁻¹": [3034, 2688, 1666, 1080, 955, 727, 440, 275, 201], "formation_energy_eV": {"r²SCAN": -1.0, "HSE06": -0.74, "DD-PBE0": -0.75, "HISS": -0.87, "HSE06, relaxed": -0.74}, "to_add_for_a_free_energy_eV": {"against": "0.01 bar of H₂O", "100 °C": 0.84}}}], "two_hydroxyls_over_the_whole_molecule_eV": {"r²SCAN": -0.53, "HSE06": -0.55, "DD-PBE0": -0.55, "HISS": -0.7, "HSE06, relaxed": -0.56}, "notes": ["At charge 0, the film doesn't go back once the defect is undone, but in r²SCAN stays 0.08 eV over where it began."], "note_on_the_runs": "A run of rough relaxations has up to four, with the time of all and the steps of the longest.", "run_times": ["rough r²SCAN relaxations of a search, in our DFT code, 45 runs (174 to 177 atoms): 108 to 2,224 s each on 4 vCPUs (AMD EPYC, Intel Xeon).", "relaxations with a learned potential, and not DFT (177 atoms): 9 s on one shared H100.", "r²SCAN relaxation and single point, in our DFT code, 3 runs (174 to 177 atoms): 212 to 692 s each on 8 vCPUs (AMD EPYC, Intel Xeon).", "single points in HSE06, DD-PBE0, HISS, with the search for lower states, in our DFT code, 2 runs (177 atoms): 44 to 55 s each on one H100.", "HSE06 relaxation and single point, in our DFT code, 2 runs (177 atoms): 25 s each on one H100.", "r²SCAN force constants by finite differences, in our DFT code, 3 runs (174 to 177 atoms): 242 to 750 s each on 8 vCPUs (AMD EPYC).", "the molecule H₂O in each method, with its modes, in our DFT code (3 atoms): 172 s on 8 vCPUs (AMD EPYC).", "rough r²SCAN relaxations of a search, in our DFT code (174 atoms): 12 s on one H200.", "r²SCAN relaxation and single point, in our DFT code (174 atoms): 16 s on one H200.", "single points in HSE06, DD-PBE0, HISS, with the search for lower states, in our DFT code (174 atoms): 54 s on one H200.", "HSE06 relaxation and single point, in our DFT code (174 atoms): 27 s on one H200.", "single points in r²SCAN, HSE06, DD-PBE0, HISS, with the search for lower states, in our DFT code (174 atoms): 130 s on one H200.", "single points in HSE06, with the search for lower states, in our DFT code (174 atoms): 44 s on one H200."]}